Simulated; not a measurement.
{"formula": "Sr3AgFe2O8", "space_group": "Pmm2", "property": "magnetic moments under pressure", "method": {"name": "r²SCAN+U (U = 2.5 eV on Fe), from cells of slightly less and more volume with the shape and atoms relaxed, at 0 K", "program": "dft", "known_error": "In our tests of r²SCAN on three strongly magnetic metals, the net moment's fall with pressure was within 12% of the measured one in two of them, but three times too small in YFe₂, and in 29 crystals whose d ln m/d ln V was 1 or more, another meta-GGA found no magnetic order in half, and typically differed by a factor of two in the rest."}, "notes": ["The remaining notes are on the crystal's structure and ground state.", "r²SCAN+U can choose the wrong magnetic order, or give one to a crystal that really has none."], "caution": "The crystal's structure or ground state is in some doubt; see the notes after the results.", "structure": {"cell": {"a": 3.896, "b": 12.167, "c": 3.779}, "sites": [["Ag", "1a", 0, 0, 0], ["Sr", "1d", 0.5, 0.5, 0.4677], ["Sr", "2h", 0.5, 0.1878, 0.4648], ["Fe", "2g", 0, 0.3402, 0.9672], ["O", "1b", 0, 0.5, 0.9675], ["O", "1c", 0.5, 0, 0.1285], ["O", "2g", 0, 0.1674, 0.9586], ["O", "2g", 0, 0.3343, 0.4676], ["O", "2h", 0.5, 0.3368, 0.9694]], "relaxed_in": "r²SCAN+U (U = 2.5 eV on Fe)", "starting_structure": "a calculated one, made by putting other elements into a structure from the Materials Project or the Crystallography Open Database and relaxing it with the learned potential PET-OMat"}, "values": {"log_moment_slope_with_log_volume": 0.32, "hydrostatic_bulk_modulus_GPa": 132}, "ground_state": {"method": "r²SCAN+U", "program": "dft", "energy_above_hull_meV_per_atom": 24, "magnetic_order": "antiferromagnetic"}, "notes_on_the_results": {"notes": ["With 2% less and more volume (steps of 0.02 in ln V), and the shape and atoms relaxed, in the same magnetic order, the pressure changes by +2.77 and −2.51 GPa, which is a bulk modulus of 132 GPa. Each 1% of volume changes a by 0.19%, b by 0.41% and c by 0.40%.", "The integral of the spin density's size, which is 0.62 μB per atom, changes by −0.64% when squeezed and by +0.63% when stretched, so d ln m/d ln V is 0.32.", "The remaining notes are on the crystal's structure and ground state.", "The crystal comes out as a metal with its U, which suits insulators: a U favours moments, and an order of charges or orbitals that would open a gap can be missed."]}, "run_times": {"this_property": ["r²SCAN+U relaxation in a fixed cell, 6 runs (14 atoms, 486 k-points, spin-polarised): from 92 s (2 steps) to 2.8 min (5 steps) on 16 vCPUs (Intel Xeon), summing to 12 min."]}}